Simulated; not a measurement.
{"defect": "Ga in place of Al", "place": "1.1 Å into the amorphous Al₂O₃ from interface 2, the N face, (000-1), of GaN under Al₂O₃", "stack": "Al₂O₃ on GaN(0001)", "series": ["Ga on the Al site of amorphous Al₂O₃ in a stack of Al₂O₃ on GaN(0001), by its depth at interface 2, the N face, (000-1), of GaN under Al₂O₃"], "model": "The clean cell has 285 atoms and is 11.5 × 11.5 Å in the plane. It repeats 13 Å of GaN and 11 Å of amorphous Al₂O₃, with no vacuum. The cell is a periodic stack of 13 Å of GaN(0001), at its own r²SCAN lattice in the plane, and 11 Å of amorphous Al₂O₃, of about 3.2 g/cm³. The channel's two faces have 14 Ga–O, 12 N–Al, 3 N–H and 1 Ga–H bonds. The film has just enough oxygen to close every shell. The learned potentials NEP89 and PET-MAD melted the film and cooled it over about 110 ps, with restraints that kept the faces' chosen bonds, the layers and a small dipole, and hindered its crystallising. It was chosen from several such quenches for a clean gap and a weak field in the channel, in r²SCAN. r²SCAN made and undid 24 defects in it, to let it settle, and relaxed its atoms and its period. A real interface has many local structures, and this is only one model. The disorder of so small a cell leaves a built-in field of about 0.9 V/nm in the film, in HSE06, which shifts its levels with depth. The Al₂O₃ has partly ordered, following the crystal, with its O in five planes, so it is no true glass, though its band edges are taken as the glass's.", "method": "Plane-wave PAW DFT in our DFT code, with waves that fade out about a cutoff of 510 eV and end at 561, the one k-point (¼, ¼, ¼) and 0.01 eV of Gaussian smearing. The meta-GGA r²SCAN and the screened hybrid HSE06 each relaxed all the atoms, at a fixed lattice. The learned potential PET-MAD, which knows no charge, relaxed 42 starts near this site and proposed 10 forms. Rough neutral single points, and then the relaxed states' orbitals, suggested which charges could be stable with the Fermi level between about -1.3 and 4.1 eV on HSE06's scale below. No charge past ±4 was tried, nor past ±2 in a cell that differs from the clean one only by an O atom or an added H. r²SCAN relaxed the likeliest forms, and some that were built by rule, with the charge +2, +1, 0 or −1. In each charge that it held, it also relaxed any new form among the lowest two that another learned potential found from those forms and 32 or more distortions. That search had two rounds, whose starts and forms are counted together, repeats included. The second had more and other distortions, and handed up to twice as many forms to r²SCAN. HSE06 relaxed the lowest of them and further starts, with the charge +2, +1, 0 or −1. Each charge's lowest state was then solved again, in every functional, with a free spin and a search for lower electronic states. A charge counts only if it stays at the defect. Its periodic images are removed by this study's own solution of Komsa and Pasquarello's model, with a Gaussian charge and a fitted dipole between layers of calculated permittivity, lined up at the far atoms. As a check, HSE06 relaxed each state again in a cell of twice the area, without that search. A layer's band edges are calculated apart, in the same functional on a k-mesh, and lined up by the potential at its inner atoms. They are the bulk material's, and lack a thin layer's confinement, though a monolayer's are those of the lone sheet. A crystal's have r²SCAN's shift from spin–orbit coupling, which nothing else has, and a glass's lie in the tails of its bands. No energy has vibrations or temperature.", "known_errors": "Against 10 measured levels of dangling bonds at Si and SiC under SiO₂, HSE06 was 0.58 eV off on average (28% of the gap). That failed our check, as it did no better between like cases than predicting no change. On Si its +1/0 levels were on average 0.31 eV too low (28%), and its 0/−1 levels 0.13 eV too high (12%). On SiC those of a C adatom over a second-layer C, which may not be the measured centre, were 2.01 eV too high (62%). On the hollow site, which was tried afterwards, its +1/0 level was 0.43 eV too low (13%), and its 0/−1 level 0.92 eV too high (28%). Against 46 measured levels of main-group defects in bulk crystals, placed in the middle of such stacks' channels, HSE06 gave a value for 43, and was 0.13 eV off on average (7% of the gap). That missed our marks, but beat predicting no change between like cases. Against 24 measured levels of transition metals placed likewise, HSE06 was 0.18 eV off on average (13% of the gap). That passed our check. Against 9 measured levels in insulators, which are less surely assigned, HSE06 gave a value for 7, and was 0.54 eV off on average (8% of the insulator's calculated gap), mostly too low. That missed our marks, but beat predicting no change between like cases. Against 36 measured valence offsets at insulators, HSE06 was 0.73 eV off on average (36% of their size), mostly too low. That missed our marks, but beat predicting no change between like cases. HSE06's isotropic hyperfine couplings were a median of 22% from 9 measured ones. That missed our marks, but beat predicting no change between like cases. This stack's HSE06 barrier for holes from GaN into amorphous Al₂O₃, at its (0001) face, is 0.65 eV (60%) under the median of 5 laboratories' measurements, which span 1.4 eV. This stack's HSE06 barrier for holes from GaN into amorphous Al₂O₃, at its (000-1) face, is 0.56 eV (28%) under one laboratory's measurement. This stack's HSE06 barrier for electrons from GaN into amorphous Al₂O₃, at its (0001) face, is 0.40 eV (18%) under one laboratory's measurement. A 4×4 k-mesh moved r²SCAN's formation energies of seven defects by up to 0.03 eV (about 1%) in a stack on Si that is 12 Å wide, and a Si vacancy's by 0.18 eV (about 5%) in one of 11 Å. The search for forms had one round unless the method says two, and it can miss a lower one, above all in a glass. After one round, a harder search put some charge over 0.1 eV lower in r²SCAN in 18 of 70 random defects, by 0.55 eV on average (19% of those formation energies) and up to 1.3. After two, a third round did so in 8 of 50 others, by 0.47 eV on average (23% of those formation energies) and up to 1.0. A state with fewer than two unpaired electrons had our DFT code's light search for lower electronic states, and its standard one lowered none of 180 such states. In 139 defects, VASP's r²SCAN levels on the same structures differed by 0.02 eV on average (0.8% of the first layer's HSE06 gap).", "notes": ["The defect may have further levels in its own layer's wider gap, since a charge whose orbital lies in the bands of GaN can't be kept on it here.", "At a level outside the gap of GaN, one of the two charges would in time give its carrier to those bands. It stays at the defect here, since this thin cell's gap is wider or its own atoms hold it."], "conventions": "Edges, levels and orbitals count from each functional's own valence edge of GaN, where that layer comes nearest to the defect. A formation energy has the Fermi level there, and exchanges atoms with α-Ga and fcc Al. A solid element has its r²SCAN structure, a dense k-mesh, and no spin unless it's Cr, Mn, Fe, Co or Ni. A hybrid's energy for a metal is a doubtful zero, as the program often warned there of an unstable state, and its search lowered Co and Ni by 0.1 to 0.3 eV an atom. Atoms keep their numbers in the clean stack. The near atoms' places count from the defect's centre, with z across the layers. Each is at its periodic image nearest that, so a bond may cross the cell's edge. An IAO charge is an atom's charge in our DFT code's intrinsic atomic orbitals. A distortion includes any shift of whole layers against each other, which so small a cell can exaggerate.", "the_site_in_the_clean_stack_in_HSE06": {"atoms": [{"atom": "Al251", "bonds_angstrom": ["O 1.835", "O 1.840", "O 1.864", "O 1.949", "N 2.068"], "iao_charge": 1.26}]}, "band_edges_eV": {"HSE06": {"GaN": {"valence": 0.0, "conduction": 3.21}, "amorphous Al₂O₃": {"valence": -1.32, "conduction": 4.12}}, "HISS": {"GaN": {"valence": 0.0, "conduction": 4.06}, "amorphous Al₂O₃": {"valence": -1.59, "conduction": 4.92}}, "TASK": {"GaN": {"valence": 0.0, "conduction": 3.11}, "amorphous Al₂O₃": {"valence": -1.15, "conduction": 4.97}}, "r²SCAN": {"GaN": {"valence": 0.0, "conduction": 2.36}, "amorphous Al₂O₃": {"valence": -1.06, "conduction": 3.32}}, "G₀W₀ from HSE06, in the bulk crystal, on HSE06's scale, with no like correction to the defect's levels": {"known_error": "G₀W₀'s edges aren't shown to be better than the hybrids'. It has no vertex terms or vibrations, its gap of Si is 1.41 eV, or 26% over the 1.12 measured at room temperature, and a start from r²SCAN made seven crystals' gaps 6 to 15% narrower.", "GaN": {"valence": -0.8, "conduction": 3.11}}}, "lowest held charges as the Fermi level rises through the gap of GaN": {"HSE06": ["0"], "HISS": ["+1", "0"], "TASK": ["0"], "r²SCAN": ["0"]}, "charge_transition_levels": [{"charges": "+1/0", "eV": {"HSE06": -0.03, "HISS": 0.49, "TASK": -0.6, "r²SCAN": -0.54}, "against GaN": {"under the valence edge": ["HSE06", "TASK", "r²SCAN"], "in the gap": ["HISS"]}, "in_HSE06": {"both_charges_can_be_the_lowest": true, "note": "The two charges differ in their bonds, so the distortion and any relaxation energy include that rebonding, which may have a barrier.", "from the edges of GaN, eV": {"over_valence": -0.03, "under_conduction": 3.24}, "from the edges of amorphous Al₂O₃, eV": {"over_valence": 1.3, "under_conduction": 4.14}, "at the fixed atoms of charge +1": {"vertical_level_eV": 1.44, "relaxation_energy_eV": 1.46}, "eV in a cell of twice the area": -0.02}}], "charge_states": [{"charge": "+1", "formation_energy_eV": {"HSE06": 2.66, "HISS": 2.3, "r²SCAN": 3.23}, "in_HSE06": {"net_spin_moment_mu_B": 1, "atoms": [{"atom": "Ga286", "bonds_angstrom": {"O250": 1.843, "O198": 1.854, "O187": 1.862, "O285": 1.868}, "bond_angles_degrees": [96.6, 104.0, 105.2, 108.6, 116.6, 122.1], "iao_charge": 1.16}, {"atom": "N11", "bonds_angstrom": {"Ga29": 1.946, "Ga26": 1.946, "Ga25": 1.947}, "bond_angles_degrees": [114.9, 115.4, 118.6], "iao_charge": -0.59, "iao_charge_in_the_clean_stack": -0.87}], "new_bonds_angstrom": {"O187–Ga286": 1.86, "O198–Ga286": 1.85, "O250–Ga286": 1.84, "O285–Ga286": 1.87}, "largest_move_of_a_host_atom_angstrom": {"within 5 Å": 0.4, "beyond": 0.09}, "hirshfeld_spins": {"N11": 0.71}, "hyperfine_couplings_MHz": [{"atom": "N11", "isotope": "N-14", "isotropic": 29.3, "principal_values": [-8.5, -8.5, 104.8]}, {"atom": "Ga25", "isotope": "Ga-69", "isotropic": -99.8, "principal_values": [-101.0, -100.1, -98.3]}, {"atom": "Ga29", "isotope": "Ga-69", "isotropic": -99.4, "principal_values": [-100.9, -99.3, -97.8]}, {"atom": "Ga286", "isotope": "Ga-69", "isotropic": -27.6, "principal_values": [-28.9, -28.6, -25.3]}], "localised_orbitals": [{"eV": 1.31, "spin": "down", "filling": 0.0, "share_on_the_near_atoms": 0.74, "largest_shares": {"N11": 0.63}}], "included_correction_for_periodic_images_eV": 0.11, "near_atoms_angstrom": {"Ga286": [0.01, 0.01, -0.42], "O187": [0.39, 1.76, 0.1], "O198": [-1.78, -0.33, -0.08], "O285": [1.34, -1.26, -0.12], "O250": [-0.14, 0.12, -2.26], "N11": [-0.1, 0.02, 2.42], "Al226": [3.0, -0.59, 0.22], "Al179": [0.71, -3.01, 0.21], "Al183": [-1.0, 2.94, 0.22], "O219": [-0.88, -3.0, -0.38], "Al208": [2.02, 2.4, 0.46], "Al202": [-2.38, -2.17, -0.17], "Al280": [-3.13, 0.78, 0.32], "Al257": [-1.79, -0.5, -2.69], "Ga25": [-0.62, -1.83, 2.7], "Ga29": [1.72, 0.55, 2.86], "Ga26": [-1.47, 1.33, 2.84]}}, "change of HSE06's formation energy in a cell of twice the area, eV": -0.01}, {"charge": "0", "formation_energy_eV": {"HSE06": 2.64, "HISS": 2.78, "r²SCAN": 2.7}, "in_HSE06": {"net_spin_moment_mu_B": 0, "atoms": [{"atom": "Ga286", "bonds_angstrom": {"O198": 1.91, "O187": 1.918, "O285": 1.936, "O250": 2.041, "N11": 2.056}, "iao_charge": 1.09}], "new_bonds_angstrom": {"N11–Ga286": 2.06, "O187–Ga286": 1.92, "O198–Ga286": 1.91, "O250–Ga286": 2.04, "O285–Ga286": 1.94}, "largest_move_of_a_host_atom_angstrom": {"within 5 Å": 0.08, "beyond": 0.03}, "included_correction_for_periodic_images_eV": 0.0, "near_atoms_angstrom": {"Ga286": [0.0, 0.0, 0.0], "O198": [-1.87, -0.36, -0.19], "O187": [0.42, 1.87, 0.02], "O285": [1.4, -1.33, -0.13], "O250": [-0.09, 0.09, -2.04], "N11": [-0.08, 0.0, 2.05], "Al226": [3.01, -0.61, 0.22], "Al257": [-1.73, -0.49, -2.51], "Al179": [0.73, -3.0, 0.2], "Al183": [-0.99, 2.97, 0.19], "O219": [-0.88, -3.02, -0.35], "Al208": [2.04, 2.42, 0.45], "Al202": [-2.38, -2.18, -0.16], "Ga25": [-0.59, -1.77, 2.66], "Al280": [-3.16, 0.78, 0.28], "Ga29": [1.65, 0.51, 2.79], "Ga26": [-1.4, 1.27, 2.75]}}, "change of HSE06's formation energy in a cell of twice the area, eV": 0.0}], "to_add_to_HSE06's_formation_energies_eV": {"with Al from amorphous Al₂O₃ that is in equilibrium with the element O": -7.49}, "charges_tried_and_not_held": {"HSE06": {"+2": "a hole lay in the stack's own filled states, wholly or in part", "−1": "an electron lay in the stack's own empty states, wholly or in part"}, "r²SCAN": {"+2": "a hole lay in the stack's own filled states, wholly or in part", "−1": "an electron lay in the stack's own empty states, wholly or in part"}}, "agreement_of_the_functionals": {"formation_energies_of_one_sign": "2 of 2"}, "run_times": ["r²SCAN relaxation in our DFT code, 11 runs (285 atoms): 92 to 381 s each on 16 vCPUs (AMD EPYC, AMD EPYC 9755, Intel Xeon).", "search of the defect's forms with the learned potential PET-MAD, 2 runs (285 atoms): 147 to 202 s each on 16 vCPUs (Intel Xeon).", "r²SCAN single point with a search for lower states in our DFT code, 3 runs (285 atoms): 141 to 413 s each on 16 vCPUs (AMD EPYC, Intel Xeon).", "r²SCAN rough single points on the proposed forms in our DFT code, 2 runs (285 atoms): 47 to 387 s each on 16 vCPUs (Intel Xeon).", "relaxations with a learned potential, and not DFT, 4 runs (285 atoms): 9 to 14 s each on one shared H100.", "HSE06 relaxation in our DFT code, 3 runs (285 atoms): 342 to 1,684 s each on 16 vCPUs (AMD EPYC).", "HSE06 single point with a search for lower states in our DFT code, 3 runs (285 atoms): 611 to 848 s each on 32 vCPUs (AMD EPYC).", "HSE06 relaxation in our DFT code, 2 runs (285 atoms): 656 to 2,693 s each on 32 vCPUs (AMD EPYC, Intel Xeon).", "HISS single point with a search for lower states in our DFT code, 2 runs (285 atoms): 53 to 63 s each on one H100.", "HISS single point with a search for lower states in our DFT code (285 atoms): 607 s on 32 vCPUs (AMD EPYC).", "TASK single point with a search for lower states in our DFT code, 3 runs (285 atoms): 132 to 904 s each on 16 vCPUs (AMD EPYC, Intel Xeon).", "HSE06 single point with a search for lower states in our DFT code (285 atoms): 39 s on one H100.", "HSE06 relaxation in our DFT code (570 atoms): 684 s on 60 vCPUs (Intel Xeon).", "HSE06 relaxation in our DFT code, 2 runs (570 atoms): 47 to 88 s each on one H100."]}